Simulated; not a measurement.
{"formula": "SrMgP3O2N5", "space_group": "P2_1/c", "property": "point defect", "of": {"defect": "C on N's site", "site": ["N", "4e", 0.3243, 0.0239, 0.6971]}, "method": {"name": "r²SCAN supercell at one k-point, searched from several starting structures in PBEsol, corrected for its size, and set against HSE06's band edges", "program": "VASP 6.6.1, with our DFT code for the band edges and the permittivity, and pydefect 0.10.1 for the correction", "known_error": "Twenty-four acceptors' levels were 0.26 eV from measured ones on average, and mostly too deep; formation energies were 0.5 eV off for Schottky and Frenkel pairs, nearly all in halides, and a like calculation of neutral oxygen vacancies was 0.8 eV off."}, "notes": ["Charges from +1 to −1 were calculated, in a supercell of 96 atoms whose images lie 9.6 Å apart. There, at one mean-value k-point, away from Γ, VASP relaxed eleven defect structures with PBEsol, and then, with r²SCAN, the best at each charge that the defect held. A relaxation stops, often at its first step in the second functional, once it is predicted to gain under 4 meV more in the first or 8 meV in the second, and that gain is counted. One that runs out of steps may have up to 50 meV left. The size correction (after Kumagai and Oba) uses a static permittivity of 9.3 to 10.6 by axis. Of three sites it is on the one that is lowest at a charge of −1, by 0.04 and 0.11 eV in PBEsol. Its other charges were started only there, and on another site its levels may differ. Of the five sites that N has, only three were calculated.", "The remaining notes are on the crystal's structure and ground state.", "The gap in r²SCAN is typically 20 to 30% too narrow, by our tests."], "caution": "Some of these results are doubtful; see the notes after them.", "structure": {"cell": {"a": 6.942, "b": 6.622, "c": 13.954, "beta": 118.42}, "sites": [["Sr", "4e", 0.0188, 0.2457, 0.3935], ["Mg", "4e", 0.4797, 0.0065, 0.115], ["P", "4e", 0.2242, 0.2406, 0.7102], ["P", "4e", 0.2408, 0.7245, 0.9116], ["P", "4e", 0.4366, 0.5172, 0.1195], ["O", "4e", 0.2125, 0.0917, 0.1298], ["O", "4e", 0.2788, 0.55, 0.4502], ["N", "4e", 0.0142, 0.6997, 0.7992], ["N", "4e", 0.2295, 0.5822, 0.0029], ["N", "4e", 0.3243, 0.0239, 0.6971], ["N", "4e", 0.3911, 0.2046, 0.3381], ["N", "4e", 0.4478, 0.6889, 0.8898]], "relaxed_in": "r²SCAN", "starting_structure": "a calculated one from the Materials Project"}, "values": {"host_band_gap_eV": 5.62, "stable_charges": [1, 0, -1], "transition_levels": [{"charges": "+1/0", "above_valence_band_eV": 0.68, "below_conduction_band_eV": 4.94}, {"charges": "0/-1", "above_valence_band_eV": 2.21, "below_conduction_band_eV": 3.4}], "formation_energy_with_fermi_level_at_valence_band_top_eV": {"+1": 1.67, "0": 2.34, "-1": 4.56}, "formation_energy_with_fermi_level_in_mid_gap_eV": 1.75, "growth_for_these_energies": {"favours_the_defect": "most", "chemical_potentials_from_elements_at_0_K_eV": {"C": 0.0, "N": -1.12}, "in_equilibrium_with": ["elemental C", "solid Sr₃(PO₄)₂ from the Materials Project", "solid MgO from the Materials Project", "solid SrP₇ (structure by analogy)", "solid SrP₃ from the Materials Project"]}, "unpaired_electrons": {"+1": 0, "0": 1, "-1": 0}, "capture_of_a_carrier": {"charge_before": 0, "captures": "electron", "zero_phonon_line_eV": 3.4, "relaxation_energy_eV": 1.08, "mean_phonon_energy_meV": 92, "huang_rhys_factor": 11.7, "classical_barrier_to_nonradiative_capture_eV": 1.24, "emission_peak_if_radiative_eV": 2.32, "emission_width_at_300_K_eV": 0.77}}, "ground_state": {"method": "r²SCAN", "program": "our DFT code", "energy_above_hull_meV_per_atom": 0, "magnetic_order": "none"}, "notes_on_the_results": {"notes": ["Aligned by the mean electrostatic potential, HSE06's valence-band top lies 0.65 eV below r²SCAN's, and its conduction-band bottom 0.20 eV above r²SCAN's, whose gap is 4.77 eV with the supercell's settings. Unless it is said below, a deep level stays put while those edges move, so its depth changes by that edge's shift.", "At a charge of −1, it has 2 P at 1.67 Å and 1 Mg at 2.21 Å, where N had 2 P at 1.64 Å and 1 Mg at 2.32 Å. At a charge of 0, with one unpaired electron and 60% of the atoms' spin on one C, it has 2 P at 1.72 Å and 1 Mg at 2.31 Å, where N had 2 P at 1.64 Å and 1 Mg at 2.32 Å. At a charge of +1, it has 2 P at 1.73 Å and 1 Mg at 2.37 Å, where N had 2 P at 1.64 Å and 1 Mg at 2.32 Å.", "At a charge of 0 the defect can capture an electron from the conduction-band bottom, which frees 3.40 eV. The atoms then move, by 2.0 amu^½ Å in mass-weighted distance, and give 1.08 eV to phonons, so the emission peaks at 2.32 eV. Of that relaxation, 0.33 eV is the correction for the cell's size, mostly for the ions' polarisation beyond it. The motion and its forces are only those within the cell. By the forces that set off that motion, the phonons' mean energy is 92 meV, and so the Huang–Rhys factor is 12. That makes the band 0.74 eV wide at half its height in the cold, and 0.77 eV at 300 K. The two states' parabolas cross 1.2 eV up, which is the classical barrier to capture without light. Any error in HSE06's gap passes into these energies. Stiff modes rule the phonons' mean energy, so the Huang–Rhys factor is a lower bound. The electron is taken from its band's edge, though by this method it first traps itself in this crystal, by 0.66 eV, which would lower the zero-phonon line by as much. In our tests in GaN, this method's emission peaks were 0.15 to 0.9 eV too low.", "N₂ and O₂ are taken as no richer than at 1000 K and 1 bar, and all else is at 0 K. With the Fermi level less than 1.06 eV below the conduction-band bottom its energy is below zero, so it would form until it had pushed the Fermi level back.", "Only the nearest neighbours are listed, so longer bonds may be left out. HSE06 often makes so wide a gap too narrow, by a few tenths of an eV or, in the widest, by over 2 eV, so levels may lie further from one edge or both than is given, and one just inside the true gap may be missed. The edges' error also passes into the formation energies of charged states, and of those with a shallow or localised carrier."]}, "run_times": {"this_property": ["Our DFT code, r²SCAN single point (48 atoms, 18 k-points): 12 s on 16 vCPUs (Intel Xeon).", "Our DFT code, HSE06 single point with band energies (48 atoms, 8 k-points, bands at 1 k-point): 92 s on 16 vCPUs (AMD EPYC).", "Our DFT code, r²SCAN single point with band energies (48 atoms, 36 k-points, bands at 4 k-points): 18 s on 16 vCPUs (Intel Xeon).", "Our DFT code, r²SCAN DFPT Γ-point phonons, permittivity and Born charges with their ground state (48 atoms, 18 k-points, further k-points of its own for the field's response): 2.3 min on 16 vCPUs (AMD EPYC).", "pydefect, finite-size charge corrections, 12 runs: 2 to 4 s each on 4 vCPUs (AMD EPYC), summing to 26 s.", "Its runs, timed or not, include those on the perfect crystal, and any on an element, but not those behind its hull of competing phases."]}}